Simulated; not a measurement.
{"formula": "Ti2VRh9", "space_group": "P4/mmm", "property": "plasma frequency and Fermi velocity", "method": {"name": "r²SCAN", "program": "The DFT code and BoltzTraP2 26.3.1", "known_error": "In our tests on 28 metals, its plasma frequencies missed the measured ones by 13% in the median and were mostly too high, most of all in the magnets Fe and FeSn, at 1.7 and 2.6 times the measured."}, "notes": ["BoltzTraP2 interpolated the bands from 1944 irreducible k-points. The sums over the Fermi surface are at 300 K, without spin–orbit coupling. The plasma frequency is Drude's, unscreened. All electrons are taken to have one mean free path λ, which isn't calculated. Correlations that make electrons heavier are left out."], "values": {"plasma_frequency_eV": 5.54, "rms_fermi_velocity_1e5_m_per_s": 5.11, "resistivity_times_mean_free_path_1e-16_ohm_m2": 8.73, "lowest_plasma_frequency_eV": 5.22, "highest_plasma_frequency_eV": 5.69, "resistivity_times_mean_free_path_along_best_axis_1e-16_ohm_m2": 8.15, "resistivity_times_mean_free_path_along_worst_axis_1e-16_ohm_m2": 10.2}, "structure": {"cell": {"a": 3.804, "c": 11.424}, "sites": [["Ti", "2g", 0, 0, 0.3343], ["V", "1a", 0, 0, 0], ["Rh", "1c", 0.5, 0.5, 0], ["Rh", "2e", 0, 0.5, 0.5], ["Rh", "2h", 0.5, 0.5, 0.3314], ["Rh", "4i", 0, 0.5, 0.1619]], "relaxed_in": "r²SCAN", "starting_structure": "a calculated one from the Alexandria database"}, "ground_state": {"method": "r²SCAN", "program": "dft", "energy_above_hull_meV_per_atom": 0, "magnetic_order": "none"}, "notes_on_the_results": {"notes": ["The plasma frequency is 5.69 eV in the ab plane and 5.22 along c, with a root mean square of 5.54. On their own k-mesh, these sums have 0.62 states per eV and atom at the Fermi level.", "The resistivity times λ is 8.15 × 10⁻¹⁶ Ω m² in the ab plane and 10.2 along c, with a harmonic mean of 8.73."]}, "run_times": {"this_property": ["r²SCAN single point with band energies (12 atoms, 256 k-points, bands at 56 k-points): 17 s on 4 vCPUs (AMD EPYC).", "r²SCAN single point with band energies, 10 runs (12 atoms, 256 k-points): from 11 s (bands at 126 k-points) to 29 s (bands at 320 k-points) on 16 vCPUs (AMD EPYC), summing to 3.6 min.", "BoltzTraP2, band interpolation and Boltzmann transport, 5 runs (12 atoms, 15 bands): from 6 s (56 irreducible k-points) to 41 s (1,944 irreducible k-points) on 4 vCPUs (AMD EPYC), summing to 75 s.", "Together these used 63 vCPU-minutes."]}}